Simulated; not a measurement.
{"formula": "C8H5BrCl3N3", "space_group": "P2_1/m", "property": "relaxed structure and formation energy", "method": {"name": "r²SCAN+rVV10", "program": "dft", "known_error": "On molecular and organic crystals with hydrogen in our tests, none with a Hubbard U, it put 14 formation energies 0.1 eV per atom below their measured enthalpies, and made volumes 5% too small, on average. Its competing phases and elements may have used any of our builds. Put on one zero, their energies agreed within 0.13 meV per atom in nine of ten, but about one magnetic run in fifty ended in another state."}, "notes": ["The hull is built from a list of measured and predicted phases of these elements, in the same method. Most of those were relaxed by a learned potential and then loosely by DFT, which in a few left the potential's cell as it was.", "The formation energy leaves out zero-point energy, which matters with so much hydrogen.", "The cohesive energy is relative to free atoms, and not to free molecules.", "An organic compound can lie far above the hull and still keep, since its bonds change only over high barriers.", "The groups are judged by their atoms' distances, and leave out bonds to metals.", "A label such as C1 counts that element's sites, in the structure's order.", "The formation energy is relative to graphite, H₂ molecules, N₂ molecules, solid Br₂ and Cl₂ molecules.", "Our list of phases has no other structure of this formula, so none was compared.", "In a crystal of molecules, the gap in r²SCAN+rVV10 was typically 35 to 45% narrower than by G₀W₀ in our tests."], "values": {"formation_energy_eV_per_atom": 0.013, "energy_above_hull_meV_per_atom": 317, "cohesive_energy_eV_per_atom": 4.65, "band_gap_eV": 2.43, "gap_is_direct": false, "least_direct_gap_eV": 2.5, "density_g_per_cm3": 2.05, "volume_Å3_per_atom": 13.32, "magnetic_order": "none", "covalent_groups_of_non_metals_per_formula_unit": {"C8H5BrCl3N3": 1}, "dimensions_of_bonding": 0, "is_polar": false, "nearest_neighbours_Å": {"C–H": 1.08, "C–N": 1.32, "N–N": 1.34, "C–C": 1.37, "C–Cl": 1.77, "C–Br": 1.86}, "neighbours": {"C1": "2 N at 1.33 and 1.40 Å and 1 C at 1.38 Å", "C2": "1 H at 1.08 Å and 2 C at 1.37 and 1.41 Å (C–C–C 119°)", "C3": "1 H at 1.08 Å, 1 N at 1.32 Å and 1 C at 1.41 Å (N–C–C 123°)", "C4": "3 H at 1.09 Å and 1 C at 1.48 Å", "C5 and C8": "1 N at 1.35 to 1.36 Å and 2 C at 1.37 to 1.50 Å", "C6": "1 C at 1.50 Å and 3 Cl (1 at 1.77 and 2 at 1.79 Å)", "C7": "2 C at 1.38 and 1.40 Å (107° apart) and 1 Br at 1.86 Å", "H1, H2, H3 and H4": "1 C at 1.08 to 1.09 Å", "N1": "2 C at 1.32 and 1.33 Å (117° apart)", "N2": "1 N at 1.34 Å and 1 C at 1.35 Å (N–N–C 105°)", "N3": "1 N at 1.34 Å and 2 C at 1.36 and 1.40 Å", "Br": "1 C at 1.86 Å", "Cl1 and Cl2": "1 C at 1.77 to 1.79 Å"}, "lowest_mixture_of_other_formulas": [{"formula": "NH4Cl", "space_group": "P-43m", "share_of_atoms": 0.375, "formation_energy_eV_per_atom": -0.706, "structure_is_from": "the Materials Project"}, {"formula": "C", "share_of_atoms": 0.371}, {"formula": "C2Cl6", "space_group": "Pnma", "share_of_atoms": 0.117, "formation_energy_eV_per_atom": -0.301, "structure_is_from": "the Materials Project"}, {"formula": "N2", "space_group": "P4_2/mnm", "share_of_atoms": 0.087, "formation_energy_eV_per_atom": -0.047, "structure_is_from": "the Materials Project"}, {"formula": "Br2", "share_of_atoms": 0.05}], "energy_above_that_mixture_meV_per_atom": 317}, "structure": {"cell": {"a": 7.286, "b": 6.56, "c": 11.15, "beta": 91.38}, "sites": [["C", "2e", 0.0081, 0.25, 0.089], ["C", "2e", 0.1144, 0.25, 0.3217], ["C", "2e", 0.2391, 0.25, 0.2269], ["C", "2e", 0.5594, 0.25, 0.9297], ["C", "2e", 0.7219, 0.25, 0.0119], ["C", "2e", 0.7828, 0.25, 0.3886], ["C", "2e", 0.9069, 0.25, 0.9823], ["C", "2e", 0.9293, 0.25, 0.2962], ["H", "2e", 0.1641, 0.25, 0.4137], ["H", "2e", 0.3857, 0.25, 0.2455], ["H", "2e", 0.433, 0.25, 0.9799], ["H", "4f", 0.4393, 0.6153, 0.1281], ["N", "2e", 0.1876, 0.25, 0.113], ["N", "2e", 0.7032, 0.25, 0.1321], ["N", "2e", 0.8754, 0.25, 0.1783], ["Br", "2e", 0.0116, 0.25, 0.8314], ["Cl", "2e", 0.8743, 0.25, 0.5376], ["Cl", "4f", 0.3556, 0.5254, 0.6287]], "relaxed_in": "r²SCAN+rVV10", "before_relaxation": {"source": "a measured one from the Crystallography Open Database", "space_group": "P2_1", "cell": {"a": 7.433, "b": 6.776, "c": 11.167, "beta": 90.28}, "sites": [["C", "2a", 0.0026, 0, 0.0838], ["C", "2a", 0.0771, 0.505, 0.7083], ["C", "2a", 0.0936, 0.503, 0.0213], ["C", "2a", 0.1017, 0.005, 0.3158], ["C", "2a", 0.2239, 0.505, 0.616], ["C", "2a", 0.2258, 0.006, 0.2208], ["C", "2a", 0.2744, 0.503, 0.9918], ["C", "2a", 0.4328, 0.506, 0.0742], ["H", "2a", 0.1424, 0.005, 0.3946], ["H", "2a", 0.3476, 0.0056, 0.2401], ["H", "2a", 0.429, 0.3916, 0.1252], ["H", "2a", 0.4299, 0.6229, 0.1222], ["H", "2a", 0.4585, 0.0034, 0.9719], ["N", "2a", 0.1273, 0.5009, 0.8265], ["N", "2a", 0.1813, 0.0084, 0.1068], ["N", "2a", 0.2969, 0.501, 0.8722], ["Br", "2a", 0.0111, 0.0035, 0.8281], ["Cl", "2a", 0.1359, 0.5024, 0.4681], ["Cl", "2a", 0.3582, 0.7196, 0.6313], ["Cl", "2a", 0.3591, 0.2884, 0.6317]]}}, "measured": ["Measured at an unlisted temperature, in space group P2_1: a = 7.433 Å, b = 6.776 Å, c = 11.167 Å and β = 90.28° (Frizzo et al., CrystEngComm, 2015; COD 7220312). The relaxed volume is 5.3% smaller. The relaxed crystal is more symmetric than the measured one: its cell's shape differs by strains of up to 2.0%, and its atoms are displaced by up to 0.29 Å."], "notes_on_the_results": {"notes": ["DFT reaches this structure both by itself and after a learned potential has taken the relaxation's first steps. No distortion of lower symmetry was looked for, except any that an order of spins or orbitals brings, so the crystal may be unstable against one.", "Its volume ends 5% smaller than in the measured structure from which it began. The calculation leaves out thermal and zero-point expansion.", "The crystal's relaxation began in space group P2_1 with 40 atoms in the primitive cell, and ended within 0.03 Å of the higher symmetry of space group P2_1/m.", "The strongest bonds, judged by their lengths, form separate C₈H₅N₃BrCl₃ groups, and the shortest contact between those is H–N at 2.35 Å. Between atoms other than H it is N–Br at 3.38 Å.", "No moments survive from a start with parallel spins.", "The band gap is indirect, from the zone-boundary point k = (0, 0, 0.5) to a point near k = (0.5, 0.42, −0.5). The least direct gap lies at a point near k = (0.5, 0.33, −0.5). Here k is in the reciprocal axes of the conventional cell."]}, "run_times": {"relaxation_and_ground_state": ["The learned potential PET-MAD, first guess at the structure, which DFT may not use (40 atoms): 28 s on 4 vCPUs (Intel Xeon).", "r²SCAN+rVV10 single point, 2 runs (40 atoms, 18 k-points, spin-polarised): 13 to 14 s each on 16 vCPUs (AMD EPYC).", "r²SCAN+rVV10 relaxation, 4 runs (40 atoms): from 11 s (18 k-points, 7 steps) to 32 s (18 k-points, 13 steps) on 16 vCPUs (AMD EPYC), summing to 77 s.", "r²SCAN+rVV10 single point with band energies, 3 runs (40 atoms, 18 k-points): from 12 s (bands at 9 k-points) to 22 s (bands at 51 k-points) on 16 vCPUs (AMD EPYC), summing to 49 s.", "Together these used 43 vCPU-minutes."]}}